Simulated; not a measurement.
{"formula": "V3FeRu2", "space_group": "Cmmm", "property": "Mössbauer parameters", "of": {"nucleus": "99Ru"}, "method": {"name": "r²SCAN", "program": "dft", "known_error": "In our tests its isomer shifts missed 11 measured ones by 0.06 mm/s on average, of a range of 1.9."}, "notes": ["The parameters are for atoms at rest. Velocities are for the γ ray of 89.4 keV. The coupling is eQVzz, for the excited level's tabulated quadrupole moment Q of +231 mb (Stone, IAEA, INDC(NDS)-0833, 2021). A site's number counts its element's sites in the structure's order.", "The hyperfine field rests on the calculated magnetic order, leaves out its orbital and dipolar parts, which can be as large, and isn't given as a value. In our tests on two oxides, with parallel spins, it was 0.9 and 2.9 times the measured one.", "The isomer shift is against Ru metal, from the density at the nucleus by a straight line that is fitted to the measured shifts of 11 sites. Four of those are complex ions, which we calculated in salts of our own choice. We haven't compared this nucleus's calculated couplings with measured ones.", "The gradients are those of the magnetic state, whose order, uneven filling of the orbitals or slight distortion can give a site a gradient or an asymmetry that the structure's symmetry forbids.", "The remaining notes are on the crystal's structure and ground state.", "r²SCAN puts the magnetic metals Cr, Fe and Co too low in energy beside many of their compounds, so one that has been made can seem unstable, most of all where that element is among its competing phases.", "r²SCAN can give a metal moments that are too large, or that the real one lacks, and can choose the wrong order."], "caution": "The crystal's structure or ground state is in some doubt; see the notes after the results.", "values": {"sites": {"Ru1": {"isomer_shift_mm_per_s": 0.27, "quadrupole_coupling_mm_per_s": 0.2, "Vzz_1e21_V_per_m2": 2.6, "asymmetry": 0.47, "Vzz_axis": "along c", "contact_hyperfine_field_T": null}, "Ru2": {"isomer_shift_mm_per_s": 0.05, "quadrupole_coupling_mm_per_s": -0.08, "Vzz_1e21_V_per_m2": -1.05, "asymmetry": 0.76, "Vzz_axis": "along b", "contact_hyperfine_field_T": null}, "Ru3": {"isomer_shift_mm_per_s": 0.15, "quadrupole_coupling_mm_per_s": -0.1, "Vzz_1e21_V_per_m2": -1.28, "asymmetry": 0.18, "Vzz_axis": "along c", "contact_hyperfine_field_T": null}}, "mean_isomer_shift_mm_per_s": 0.16}, "structure": {"cell": {"a": 4.182, "b": 12.6, "c": 5.921}, "sites": [["V", "4k", 0, 0, 0.246], ["V", "8n", 0, 0.3302, 0.2407], ["Fe", "4i", 0, 0.1632, 0], ["Ru", "2b", 0.5, 0, 0], ["Ru", "2c", 0.5, 0, 0.5], ["Ru", "4j", 0, 0.1663, 0.5]], "relaxed_in": "r²SCAN", "starting_structure": "a calculated one from the Alexandria database"}, "ground_state": {"method": "r²SCAN", "program": "dft", "energy_above_hull_meV_per_atom": 68, "magnetic_order": "antiferromagnetic", "kind_of_order_is_decided_in_this_method": false}, "notes_on_the_results": {"notes": ["At Ru1 the calculation gives a contact hyperfine field of zero.", "At Ru2, a coarser mesh of k-points changes the quadrupole coupling by 0.01 mm/s.", "At Ru2 the calculation gives a contact hyperfine field of zero.", "At Ru3, a coarser mesh of k-points changes the quadrupole coupling by 0.01 mm/s.", "At Ru3 the calculation gives a contact hyperfine field of size 3.2 T.", "By Löwdin's projections, Ru1's d orbitals hold 7.34 electrons, and dxy + dx²−y² − (dxz + dyz)/2 − dz² is −0.02, with z along the axis of Vzz; Ru2's d orbitals hold 7.36 electrons, and dxy + dx²−y² − (dxz + dyz)/2 − dz² is −0.03, with z along the axis of Vzz; Ru3's d orbitals hold 7.35 electrons, and dxy + dx²−y² − (dxz + dyz)/2 − dz² is +0.02, with z along the axis of Vzz. These counts move charge from anions to cations, so they compare only between sites with like neighbours, and to about 0.03 electron. A positive imbalance makes Vzz more positive, but uneven p orbitals, which aren't counted, often outweigh it.", "The remaining notes are on the crystal's structure and ground state.", "The magnetic order is undecided, since the lowest states are too close to rank with confidence."]}, "run_times": {"this_property": ["r²SCAN single point with electric field gradients, 2 runs (12 atoms, spin-polarised): 2.2 min (560 k-points) and 3.9 min (1,200 k-points) on 16 vCPUs (Intel Xeon).", "r²SCAN single point (12 atoms, 560 k-points, spin-polarised): 2.5 min on 16 vCPUs (Intel Xeon).", "Together these used 2.3 vCPU-hours."]}}